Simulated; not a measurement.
{"formula": "Sc3Pd5Zn", "space_group": "P6_3/mcm", "property": "Bader charges", "method": {"name": "r²SCAN, with Bader's analysis of the density", "program": "our DFT code", "known_error": "In our tests on over 100 crystals, our DFT code's and VASP's mean charges of an element differed by 0.01 e in the median, and by about 0.3 e at most, in perchlorates, where our DFT code's match a calculation with all the electrons."}, "notes": ["Sites are numbered by element in the order of the structure's list, and are given only where an element's atoms differ by 0.05 e or more.", "A Bader charge is not an oxidation state: in a salt it's usually smaller, and in an alloy it also counts how the atoms share the space.", "Our own script averages the atoms' charges, and gives any maximum of the density on a bond between two like atoms of a non-metal or metalloid to those atoms.", "Electrons between the atoms, as in an electride, count as an atom's unless the density has a maximum there."], "values": {"mean_charges_e": {"Sc": 1.65, "Pd": -1.01, "Zn": 0.1}, "charges_of_unlike_sites_e": {"Pd1": -0.86, "Pd2": -1.11}, "mean_basin_volumes_Å3": {"Sc": 10.2, "Pd": 20.9, "Zn": 14.4}}, "structure": {"cell": {"a": 7.926, "c": 5.502}, "sites": [["Sc", "6g", 0.364, 0, 0.25], ["Pd", "4d", "1/3", "2/3", 0], ["Pd", "6g", 0.7001, 0, 0.25], ["Zn", "2b", 0, 0, 0]], "relaxed_in": "r²SCAN", "starting_structure": "a calculated one from the Alexandria database"}, "ground_state": {"method": "r²SCAN", "program": "our DFT code", "energy_above_hull_meV_per_atom": 54, "magnetic_order": "none"}, "run_times": {"this_property": ["Our DFT code, r²SCAN single point with Bader charges (18 atoms, 441 k-points): 22 s on 16 vCPUs (Intel Xeon)."]}}